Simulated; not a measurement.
{"formula": "CoMn3O8", "space_group": "R-3m", "property": "a calculation that gave no result", "of": {"calculation": "magnetocrystalline anisotropy", "settings": {"functional": "r2SCAN", "self-consistent": false}}, "method": {"name": "magnetocrystalline anisotropy, for the crystal as relaxed in r²SCAN+U+rVV10 (U = 2.3 eV on Co and 1.7 eV on Mn)", "program": "dft"}, "notes": ["The remaining notes are on the crystal's structure and ground state.", "In our tests on oxides, the gap in r²SCAN with a U missed measured ones by 0.5 eV on average, and was about as often too wide as too narrow.", "r²SCAN+U+rVV10 can choose the wrong magnetic order, or give one to a crystal that really has none."], "caution": "The crystal's structure or ground state is in some doubt; see the notes after the results.", "structure": {"cell": {"a": 5.702, "c": 13.215}, "sites": [["Co", "3a", 0, 0, 0], ["Mn", "9e", 0.5, 0, 0], ["O", "6c", 0, 0, 0.2617], ["O", "18h", 0.1654, 0.8346, 0.0713]], "relaxed_in": "r²SCAN+U+rVV10 (U = 2.3 eV on Co and 1.7 eV on Mn)", "starting_structure": "a calculated one from the Alexandria database"}, "ground_state": {"method": "r²SCAN+U+rVV10", "program": "dft", "energy_above_hull_meV_per_atom": 110, "magnetic_order": "ferromagnetic", "kind_of_order_is_decided_in_this_method": false}, "notes_on_the_results": {"notes": ["The anisotropy is not settled, since the spins' response to spin–orbit coupling comes out unstable. An unstable response may be the method's fault, or the calculated collinear order may be no minimum.", "The remaining notes are on the crystal's structure and ground state.", "Another structure of this formula, one from the Materials Project in space group P6_3mc, lies 9 meV per atom below the crystal.", "The magnetic order is undecided, since the lowest states are too close to rank with confidence.", "The gap depends on the order: in r²SCAN+U+rVV10 and on the same k-points, another state, with opposed spins and no net moment, has a gap that is 0.27 eV wider."]}, "run_times": {"this_calculation": ["r²SCAN single point with force-theorem magnetic anisotropy, stopped by an error, 3 runs (12 atoms, 80 k-points, spin-polarised): 14 to 16 s each on 16 vCPUs (AMD EPYC), summing to 45 s."]}}